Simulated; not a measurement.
{"formula": "Mo2Se3S", "space_group": "P-6m2", "property": "Seebeck coefficient against doping and temperature", "of": {"carriers": "holes"}, "method": {"name": "Boltzmann equation at a constant relaxation time, on r²SCAN's bands with spin–orbit coupling and without rVV10", "program": "The DFT code and BoltzTraP2 26.3.1", "known_error": "In our tests on 18 doped crystals with gaps under 1 eV in r²SCAN, it missed 76 measured coefficients by 24 μV/K in the median, and nine in ten by under 100. Our checks add no k-points between the lines that a note describes, so a value can occasionally be off by several times what they show, above all where many bands cross near an edge, as in a supercell."}, "notes": ["The undoped values hang on the gap, and the coefficient above all on the assumption that electrons and holes have the same relaxation time. At 300 K they hold only for a perfect crystal, since a real one's defects can outnumber so few carriers.", "Each mass is that of one parabolic band with as many holes and the same conductivity or Seebeck coefficient. Those are of the holes alone, and count the undoped crystal's own among them.", "The values without an axis are for grains of all orientations side by side.", "While one sign of carrier conducts, the coefficient depends on how the relaxation time changes with energy, and not on its length. The second set of values has scattering in proportion to the density of states, which in doped crystals missed measurements by more, nearly always falling short, and sometimes had the wrong sign.", "Doping only moves the Fermi level in the static crystal's bands, which is crude at 10²¹ per cm³. Phonon drag and polarons are left out, and whether the crystal can be so doped or so heated isn't calculated."], "caution": "Some of these results are doubtful; see the notes after them.", "structure": {"cell": {"a": 3.27, "c": 25.868}, "sites": [["Mo", "1a", 0, 0, 0], ["Mo", "1b", 0, 0, 0.5], ["Mo", "2h", "1/3", "2/3", 0.2456], ["Se", "2g", 0, 0, 0.1811], ["Se", "2g", 0, 0, 0.3102], ["Se", "2h", "1/3", "2/3", 0.4355], ["S", "2h", "1/3", "2/3", 0.059]], "relaxed_in": "r²SCAN+rVV10", "starting_structure": "a calculated one from the Alexandria database"}, "values": {"net_doping_per_cm3": [1e+18, 1e+19, 1e+20, 1e+21], "seebeck_coefficient_microvolt_per_K": {"300 K": [477, 282, 121, 49], "600 K": [95, 372, 213, 92], "900 K": [-24, 154, 272, 130]}, "seebeck_coefficient_with_scattering_by_density_of_states_microvolt_per_K": {"300 K": [430, 237, 81, 24], "600 K": [-24, 294, 138, 31], "900 K": [-164, -22, 172, 49]}, "seebeck_coefficient_by_axis_microvolt_per_K": {"a": {"300 K": [482, 287, 119, 48], "600 K": [44, 371, 216, 94], "900 K": [-59, 122, 275, 134]}, "c": {"300 K": [455, 263, 133, null], "600 K": [529, 380, 200, null], "900 K": [null, null, null, null]}}, "conductivity_over_relaxation_time_1e18_per_ohm_m_s": {"300 K": [0.027, 0.27, 2.6, 24], "600 K": [0.077, 0.27, 2.6, 23], "900 K": [0.5, 0.53, 2.5, 22]}, "conductivity_over_relaxation_time_by_axis_1e18_per_ohm_m_s": {"a": {"300 K": [0.033, 0.33, 3.2, 31], "600 K": [0.1, 0.33, 3.2, 30], "900 K": [0.7, 0.71, 3.1, 29]}, "c": {"300 K": [0.016, 0.16, 1.3, null], "600 K": [0.024, 0.14, 1.3, null], "900 K": [null, null, null, null]}}, "undoped_seebeck_coefficient_microvolt_per_K": {"300 K": -219, "600 K": -98, "900 K": -45}, "undoped_seebeck_coefficient_with_scattering_by_density_of_states_microvolt_per_K": {"300 K": -212, "600 K": -192, "900 K": -177}, "undoped_seebeck_coefficient_by_axis_microvolt_per_K": {"a": {"300 K": -307, "600 K": -146, "900 K": -79}, "c": {"300 K": 874, "600 K": 565, "900 K": null}}, "undoped_conductivity_over_relaxation_time_1e18_per_ohm_m_s": {"300 K": 0.00056, "600 K": 0.078, "900 K": 0.5}, "undoped_conductivity_over_relaxation_time_by_axis_1e18_per_ohm_m_s": {"a": {"300 K": 0.00078, "600 K": 0.11, "900 K": 0.71}, "c": {"300 K": 0.00013, "600 K": 0.016, "900 K": null}}, "undoped_carriers_of_each_sign_per_cm3": {"300 K": 7700000000000000.0, "600 K": 1.1e+18, "900 K": 8e+18}, "fermi_level_below_the_valence_band_top_eV": {"300 K": [-0.08, -0.02, 0.08, 0.29], "600 K": [-0.19, -0.1, 0.04, 0.28], "900 K": [-0.22, -0.17, -0.01, 0.25]}, "conductivity_mass_in_electron_masses": {"300 K": [1.0, 1.0, 1.1, 1.2], "600 K": [1.1, 1.1, 1.1, 1.2], "900 K": [1.1, 1.1, 1.2, 1.3]}, "seebeck_mass_in_electron_masses": {"300 K": [0.88, 0.88, 0.98, 1.6], "600 K": [1.1, 1.1, 1.2, 1.6], "900 K": [1.3, 1.3, 1.3, 1.7]}, "highest_power_factor_over_relaxation_time_1e10_W_per_m_K2_s": {"300 K": 5.9, "600 K": 20, "900 K": 37}, "doping_at_that_power_factor_per_cm3": {"300 K": 7e+20, "600 K": 1e+21, "900 K": 1e+21}, "seebeck_coefficient_at_that_power_factor_microvolt_per_K": {"300 K": 57, "600 K": 94, "900 K": 130}, "with_a_coefficient_of_at_least_100_microvolt_per_K": {"highest_power_factor_over_relaxation_time_1e10_W_per_m_K2_s": {"300 K": 4.0, "600 K": 20}, "doping_at_that_power_factor_per_cm3": {"300 K": 2e+20, "600 K": 8e+20}, "seebeck_coefficient_at_that_power_factor_microvolt_per_K": {"300 K": 101, "600 K": 100}}, "gap_of_these_bands_eV": 0.42}, "ground_state": {"method": "r²SCAN+rVV10", "program": "dft", "energy_above_hull_meV_per_atom": 9, "magnetic_order": "none"}, "notes_on_the_results": {"notes": ["The undoped crystal's own electrons and holes change the coefficient by 10 μV/K or more up to 10¹⁹ per cm³ at 600 K and up to 10¹⁹ at 900 K, and the second set's often at heavier doping and lower temperature too. Those values, of which some even have their sign reversed, hang on the gap, and on giving electrons and holes the same relaxation time. r²SCAN usually makes a gap too narrow.", "The bands have a gap of 0.42 eV, against a gap of 0.43 eV without spin–orbit coupling.", "The sums count the calculated bands' states within 1.2 eV of the band edges, with BoltzTraP2's limit on the Fermi function's argument (fd._FD_XMAX) set to 60. For the second set, our script finds the mean squared velocity at each energy in bins of 0.005 meV, on up to eight randomly shifted k-meshes.", "BoltzTraP2 interpolated the bands from 211 k-points that symmetry leaves distinct, and misses further points near the edges by about 1 meV. The crystal's lattice planes lie up to 25.9 Å apart, so each k-point near a band edge was put on a line of 16 across the zone, at right angles to those planes. As a check, the sums were repeated with lines of half as many, and with a Fourier series that is smoother from one line to the next, each time with other random shifts. That changes the given tables of Seebeck coefficients and conductivities by 5% or less, with a coefficient's size taken as at least 86 μV/K and at most 500. Any that it changes by over 5%, or doesn't give, is null, as is an axis's coefficient wherever its conductivity is. So is any mass or power factor that rests on one, or itself changes by over 10%, or whose best doping isn't settled.", "The highest power factor is sought among the dopings of 10¹⁷ to 10²¹ per cm³ that give the coefficient the carriers' own sign, and leave the Fermi level within 0.5 eV of the gap. At 900 K it is still rising at one of those limits. At 300 and 600 K its coefficient is under 100 μV/K in size, so the carriers' own conduction of heat would leave a poor thermoelectric.", "The remaining notes are on the crystal's structure and ground state.", "The crystal's relaxation began in space group P3m1 with 12 atoms in the primitive cell, and ended within 0.03 Å of the higher symmetry of space group P-6m2.", "In r²SCAN+rVV10, a gap as narrow as this crystal's is often half the real one, or less."]}, "run_times": {"this_property": ["r²SCAN single point, 2 runs (12 atoms): 7 s (49 k-points) and 17 s (288 k-points) on 4 vCPUs (AMD EPYC).", "r²SCAN single point with band energies (12 atoms, 200 k-points, bands at 79 k-points): 16 s on 16 vCPUs (AMD EPYC).", "r²SCAN single point with band energies (12 atoms, 200 k-points, bands at 27 k-points): 21 s on 4 vCPUs (AMD EPYC).", "r²SCAN+SOC single point with band energies, 4 runs (12 atoms, 162 k-points): from 26 s (bands at 6 k-points) to 4.5 min (bands at 158 k-points) on 16 vCPUs, summing to 6.3 min.", "BoltzTraP2, band interpolation and Boltzmann transport, 3 runs (12 atoms, 20 bands): from 18 s (119 irreducible k-points) to 81 s (211 irreducible k-points) on 4 vCPUs (AMD EPYC), summing to 2.7 min.", "Together these used 2.0 vCPU-hours."]}}